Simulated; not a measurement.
{"formula": "SnP2O6", "space_group": "C222_1", "property": "Bader charges", "method": {"name": "r²SCAN, with Bader's analysis of the density", "program": "our DFT code", "known_error": "In our tests on over 100 crystals, our DFT code's and VASP's mean charges of an element differed by 0.01 e in the median, and by about 0.3 e at most, in perchlorates, where our DFT code's match a calculation with all the electrons."}, "notes": ["Sites are numbered by element in the order of the structure's list, and are given only where an element's atoms differ by 0.05 e or more.", "A Bader charge is not an oxidation state: in a salt it's usually smaller, and in an alloy it also counts how the atoms share the space.", "Our own script averages the atoms' charges, and gives any maximum of the density on a bond between two like atoms of a non-metal or metalloid to those atoms.", "The values leave out spin–orbit coupling.", "The remaining notes are on the crystal's structure and ground state.", "The gap in r²SCAN is typically 20 to 30% too narrow, by our tests."], "caution": "The crystal's structure or ground state is in some doubt; see the notes after the results.", "values": {"mean_charges_e": {"Sn": 1.58, "P": 3.87, "O": -1.55}, "charges_of_unlike_sites_e": {"O1": -1.54, "O2": -1.51, "O3": -1.53, "O4": -1.6, "O5": -1.53, "O6": -1.6}, "mean_basin_volumes_Å3": {"Sn": 26.1, "P": 2.9, "O": 17.1}}, "structure": {"cell": {"a": 9.207, "b": 11.366, "c": 11.266}, "sites": [["Sn", "8c", 0.1802, 0.2219, 0.0531], ["P", "4a", 0.9145, 0, 0], ["P", "4b", 0, 0.4003, 0.25], ["P", "8c", 0.2169, 0.4238, 0.8123], ["O", "8c", 0.0051, 0.1132, 0.4885], ["O", "8c", 0.0236, 0.3351, 0.1365], ["O", "8c", 0.1137, 0.3597, 0.8898], ["O", "8c", 0.1342, 0.4856, 0.2744], ["O", "8c", 0.1778, 0.1412, 0.2363], ["O", "8c", 0.1911, 0.0188, 0.6101]], "relaxed_in": "r²SCAN", "starting_structure": "a calculated one from the Alexandria database"}, "ground_state": {"method": "r²SCAN", "program": "our DFT code", "energy_above_hull_meV_per_atom": 30, "magnetic_order": "none"}, "notes_on_the_results": {"notes": ["The basins leave out 9% of the cell, where the density is under 0.001 electrons per bohr³.", "The remaining notes are on the crystal's structure and ground state.", "Another structure of this formula, one from the Materials Project in space group Pbca, lies 16 meV per atom below the crystal."]}, "run_times": {"this_property": ["Our DFT code, r²SCAN single point with Bader charges (36 atoms, 72 k-points): 31 s on 16 vCPUs (AMD EPYC)."]}}